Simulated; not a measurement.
{"what": "the Si 2p, Ti 2p and O 1s XPS lines at a defect", "defect": "H in place of O", "place": "2.0 Å from the electrode's outer plane at interface 1", "stack": "amorphous SiO₂ between TiN(001) electrodes with 1.7 more O per nm²", "series": ["XPS lines: Impurities in place of O at interface 1, in a stack of amorphous SiO₂ between TiN(001) electrodes with 1.7 more O per nm², by the element"], "model": "The clean cell has 266 atoms and an area of 116 Å², with sides of 10.8 and 10.8 Å. It repeats the electrode and the oxide with no vacuum, so it's a shorted capacitor with two interfaces, whose outer planes of metal are 20.8 Å apart. The electrode is 5 atomic planes of rock-salt TiN(001). It has r²SCAN's lattice. The oxide has 2 O atoms beyond its formula for each interface. The learned potential PET-MAD melted the oxide and cooled it over 19 ps to its bulk's density, with springs that kept the electrode whole, the silica fully bonded and the layers from mixing. r²SCAN took the lowest of 2 such stacks, tried 14 local disturbances on it (none of the last round lowered it by over 0.06 eV), and relaxed its atoms and period. It is one model, and a real interface has many structures. A barrier comes from a straight line through the oxide's inner potentials, extended towards the metal, though in a glass they can bend. ", "method": "XPS binding energies by ΔSCF in VASP 6.6.1, with plane waves to 420 eV and PAW potentials, in the meta-GGA r²SCAN, the meta-GGA LAK and the GGA PBEsol, each self-consistent. A binding energy is the total energy with one core electron taken from one atom, less the ground state's, with the atoms held. The valence electrons relax about the hole. The hole is spherical and has no spin, and the other core electrons are frozen, so there are no multiplets, spin–orbit splittings, satellites or widths. The structures were relaxed beforehand in our DFT code's r²SCAN. The runs have the one k-point (¼, ¼, 0), 0.2 eV of Gaussian smearing and no spin. The electron goes to the Fermi level, so the cell stays neutral. The hole's periodic images are removed by this study's own model of a Gaussian charge between grounded plates, with the oxide's calculated optical permittivity. The metal's electrons screen the hole, partly on its own atom, whose gain is counted in the bands within about 1 eV of the Fermi level. Holes are made only in the metal and within about 5.5 Å of it, since in so small a cell a further one and its images can pull the oxide's conduction band down to the Fermi level. The defect has the lowest form that a search found near its site, from starts that were built by rule or proposed by learned potentials. It's named as it was built, and its bonds show what it became. Only a few of the added and near atoms have a hole. Most near ones were picked for a bond to an added atom or for the largest change of their potential in our DFT code, so they aren't typical. The Fermi level sets its charge. Its own images are removed by that model too, with the static permittivity and a charge that is fitted to the far atoms' levels. The PAW files are H, N, O, Si_GW and Ti_sv. Where mixing didn't settle, a run went on by direct minimisation, and any error from FEXCP is that first try's.", "known_errors": "Against measurements, this study's HSE06 values (r²SCAN's at metals) were off on average by 0.32 eV (28.4%) in 55 shifts of atoms at interfaces or defects (with the right sign in 50 of the 51 of 0.3 eV or more), 0.33 eV (12.1%) in 16 shifts between layers (with the right sign in 16 of the 16 of 0.3 eV or more) and 0.42 eV (42% of a typical shift of 1 eV) in 38 lines counted from another element's or from a metal's Fermi level. Our marks are 25% with nine right signs in ten for each of the first two groups, and 0.5 eV for the third. By those, the first misses. Without GeO₂'s values, whose miss led us to change Ge's PAW file, the first group was 0.29 eV (26.6%) off, and the first misses. 49 more measured values have no calculated one. A measured peak's assignment to a bonding is itself often inferred, and some were measured on another shell, as Ga's and Ge's 3d. Of the shifts in the first two groups, Si's 36 were 0.20 eV (10.8%) off; O's 12 were 0.50 eV (32.1%) off. As a test of the frozen core, HSE06's shifts between gas molecules were set against all-electron ΔSCF in PySCF: Si 2p was, on average over 5 shifts, 0.26 eV (12%) too large; Ti 2p was, in one shift, 0.29 eV (7%) too large; O 1s was, on average over 15 shifts, 0.02 eV (1%) off. The oxide's binding energies include this model's interface dipole, and are probably too high: against 18 measurements, such stacks' barriers for electrons in our DFT code's HSE06 were 0.8 eV off on average (25%) with oxidised interfaces and 1.3 eV (42%) with stoichiometric ones, mostly too low. In r²SCAN, in two stacks on Ru, a 4 × 4 mesh of k-points lowered the metal's line by 0.12 to 0.13 eV, which can be most of a metal atom's shift, and six of the oxide's by up to 0.06 eV (6% of a shift of 1 eV). In four stacks, twice the area moved eight of the oxide's lines by −0.07 to +0.12 eV. It raised most those whose hole draws part of an electron into the oxide, as happens where the barrier is low. ", "conventions": "A shift is positive where the binding energy is higher, and counts from a layer's mean line in the clean stack: Si 2p and O 1s from that of the amorphous SiO₂ and Ti 2p from that of the electrode. A mean line is that of the layer's regular inner atoms, with their mean initial state and the mean screening of up to three of them. In the oxide they are those 3 to 5.5 Å from the metal, which screens them more than it would a thick film, and so unevenly that this zero is uncertain by a few tenths of an eV. A shift's initial-state part is that of the core's Kohn–Sham level in the ground state, and its final-state part is the rest, which comes from how the hole is screened. Each binding energy is calculated as a difference from the same line in a gas, and put on an absolute scale by the measured Si 2p at 107.3 eV in SiH₄ (as given in Ozaki, arXiv:1607.05544, 2016), Ti 2p₃/₂ at 465.4 eV in TiCl₄ (as given in Kahk, Faraday Discuss., 236, 364, 2022) and O 1s at 539.9 eV in H₂O (as given in Huang, J. Chem. Theory Comput., 20, 7990, 2024). A shift uses no measured value. Bader charges are our DFT code's, in r²SCAN, without the hole. Atoms keep their numbers in the clean stack. A depth counts from the plane that divides two layers, which an interface's own atoms can lie on either side of. Added atoms follow the last. A change is an atom's binding energy with the defect, less its own in the clean stack. Places in Å count from the defect's centre, with z across the layers.", "mean_lines_of_the_clean_stack": [{"line": "Ti 2p", "layer": "electrode", "inner_atoms": 13, "of_which_a_hole_counts_in_the_mean": 1, "shift_eV": "the zero", "Ti 2p₃/₂ binding energy from the Fermi level, eV": {"r²SCAN": 455.09, "LAK": 454.97, "PBEsol": 455.55}, "standard_deviation_of_their_initial_state_shifts_in_PBEsol_eV": 0.05}, {"line": "Si 2p", "layer": "amorphous SiO₂", "inner_atoms": 13, "of_which_a_hole_counts_in_the_mean": 3, "shift_eV": "the zero", "Si 2p binding energy from the Fermi level, eV": {"r²SCAN": 103.73, "LAK": 103.95, "PBEsol": 103.39}, "standard_deviation_of_their_initial_state_shifts_in_PBEsol_eV": 0.28, "part of the line that is screening by the other layers, in the continuum model, eV": -0.71}, {"line": "O 1s", "layer": "amorphous SiO₂", "inner_atoms": 26, "of_which_a_hole_counts_in_the_mean": 3, "shift_eV": "the zero", "O 1s binding energy from the Fermi level, eV": {"r²SCAN": 532.74, "LAK": 532.86, "PBEsol": 532.63}, "standard_deviation_of_their_initial_state_shifts_in_PBEsol_eV": 0.2, "part of the line that is screening by the other layers, in the continuum model, eV": -0.71}], "the_same_atoms_in_the_clean_stack": [{"atom": "Si185", "place": "2.7 Å into the amorphous SiO₂ from the electrode's outer plane at interface 1", "bonds_angstrom": {"O176": 1.598, "O249": 1.638, "O241": 1.663, "O171": 1.687}, "bader_charge": 3.33, "Si 2p shift, eV": {"r²SCAN": -0.21, "LAK": -0.2, "PBEsol": -0.21}, "parts_of_PBEsol's_shift_eV": {"initial_state": 0.15, "final_state": -0.36}, "Si 2p binding energy from the Fermi level, eV": {"r²SCAN": 103.51, "LAK": 103.75, "PBEsol": 103.18}, "its_gain_of_electrons_with_the_hole_in_r²SCAN": 0.02}, {"atom": "Si259", "place": "2.1 Å into the amorphous SiO₂ from the electrode's outer plane at interface 1", "bonds_angstrom": {"O142": 1.614, "O241": 1.643, "O236": 1.677, "N112": 1.713}, "bader_charge": 3.28, "Si 2p shift, eV": {"r²SCAN": -0.54, "LAK": -0.55, "PBEsol": -0.49}, "parts_of_PBEsol's_shift_eV": {"initial_state": 0.24, "final_state": -0.73}, "Si 2p binding energy from the Fermi level, eV": {"r²SCAN": 103.19, "LAK": 103.39, "PBEsol": 102.9}, "its_gain_of_electrons_with_the_hole_in_r²SCAN": 0.06}, {"atom": "Ti116", "place": "in the electrode's outer plane at interface 1", "bonds_angstrom": {"N82": 2.017, "N122": 2.024, "N106": 2.089, "N111": 2.115, "O241": 2.147, "N112": 2.369}, "bader_charge": 1.88, "Ti 2p shift, eV": {"r²SCAN": 0.06, "LAK": 0.08, "PBEsol": 0.01}, "parts_of_PBEsol's_shift_eV": {"initial_state": 0.02, "final_state": -0.01}, "Ti 2p₃/₂ binding energy from the Fermi level, eV": {"r²SCAN": 455.16, "LAK": 455.05, "PBEsol": 455.56}}, {"atom": "O236", "place": "2.2 Å into the amorphous SiO₂ from the electrode's outer plane at interface 1", "bonds_angstrom": {"Si164": 1.648, "Si259": 1.677, "Ti123": 2.262}, "bond_angles_degrees": [90, 125, 130], "bader_charge": -1.67, "O 1s shift, eV": {"r²SCAN": 0.78, "LAK": 0.78, "PBEsol": 0.76}, "parts_of_PBEsol's_shift_eV": {"initial_state": 1.22, "final_state": -0.46}, "O 1s binding energy from the Fermi level, eV": {"r²SCAN": 533.52, "LAK": 533.64, "PBEsol": 533.39}, "its_gain_of_electrons_with_the_hole_in_r²SCAN": 0.0}], "with_the_defect": [{"place": "2.0 Å into the amorphous SiO₂ from the electrode's outer plane at interface 1", "new_bonds_angstrom": {"Ti116–H267": 2.08, "Ti124–Si259": 2.56, "Si185–H267": 1.5}, "atoms_with_a_hole": [{"atom": "Si185", "which": "bonded to the added H", "place": "2.6 Å into the amorphous SiO₂ from the electrode's outer plane at interface 1", "bonds_angstrom": {"H267": 1.505, "O176": 1.605, "O249": 1.642, "O171": 1.705}, "bader_charge": 3.22, "Si 2p shift, eV": {"r²SCAN": -0.8, "LAK": -0.8, "PBEsol": -0.77}, "parts_of_PBEsol's_shift_eV": {"initial_state": -0.15, "final_state": -0.62}, "Si 2p binding energy from the Fermi level, eV": {"r²SCAN": 102.93, "LAK": 103.15, "PBEsol": 102.62}, "its_gain_of_electrons_with_the_hole_in_r²SCAN": 0.03, "change_eV": {"r²SCAN": -0.59, "LAK": -0.6, "PBEsol": -0.56}, "parts_of_PBEsol's_change_eV": {"initial_state": -0.3, "final_state": -0.26}}, {"atom": "Si259", "which": "2.9 Å from the defect's centre", "place": "2.0 Å into the amorphous SiO₂ from the electrode's outer plane at interface 1", "bonds_angstrom": {"O142": 1.657, "O236": 1.764, "N112": 1.929, "Ti124": 2.559}, "bader_charge": 1.91, "Si 2p shift, eV": {"r²SCAN": -2.15, "LAK": -2.22, "PBEsol": -1.89}, "parts_of_PBEsol's_shift_eV": {"initial_state": -0.49, "final_state": -1.4}, "Si 2p binding energy from the Fermi level, eV": {"r²SCAN": 101.58, "LAK": 101.73, "PBEsol": 101.5}, "its_gain_of_electrons_with_the_hole_in_r²SCAN": 0.04, "change_eV": {"r²SCAN": -1.61, "LAK": -1.66, "PBEsol": -1.39}, "parts_of_PBEsol's_change_eV": {"initial_state": -0.73, "final_state": -0.66}}, {"atom": "Ti116", "which": "bonded to the added H", "place": "in the electrode's outer plane at interface 1", "bonds_angstrom": {"N82": 2.017, "H267": 2.077, "N122": 2.098, "N111": 2.1, "N106": 2.105, "N112": 2.137}, "bader_charge": 1.86, "Ti 2p shift, eV": {"r²SCAN": 0.13, "LAK": 0.15, "PBEsol": 0.07}, "parts_of_PBEsol's_shift_eV": {"initial_state": 0.07, "final_state": 0.0}, "Ti 2p₃/₂ binding energy from the Fermi level, eV": {"r²SCAN": 455.23, "LAK": 455.12, "PBEsol": 455.61}, "change_eV": {"r²SCAN": 0.07, "LAK": 0.07, "PBEsol": 0.06}, "parts_of_PBEsol's_change_eV": {"initial_state": 0.04, "final_state": 0.02}}, {"atom": "O236", "which": "3.0 Å from the defect's centre", "place": "2.1 Å into the amorphous SiO₂ from the electrode's outer plane at interface 1", "bonds_angstrom": {"Si164": 1.641, "Si259": 1.764, "Ti123": 2.168}, "bond_angles_degrees": [90, 126, 139], "bader_charge": -1.67, "O 1s shift, eV": {"r²SCAN": -0.01, "LAK": -0.03, "PBEsol": 0.02}, "parts_of_PBEsol's_shift_eV": {"initial_state": 0.85, "final_state": -0.83}, "O 1s binding energy from the Fermi level, eV": {"r²SCAN": 532.73, "LAK": 532.83, "PBEsol": 532.65}, "its_gain_of_electrons_with_the_hole_in_r²SCAN": 0.0, "change_eV": {"r²SCAN": -0.79, "LAK": -0.81, "PBEsol": -0.74}, "parts_of_PBEsol's_change_eV": {"initial_state": -0.37, "final_state": -0.37}}], "near_atoms_angstrom": {"H267": [0.0, 0.0, 0.0], "Si185": [1.32, 0.32, 0.66], "Ti116": [-0.08, 0.08, -2.07], "O171": [1.39, 1.98, 0.29], "O142": [-2.04, -0.17, 1.35], "O176": [2.37, -0.75, 0.08], "O249": [1.19, 0.17, 2.29], "N112": [-2.13, -0.36, -1.7], "N111": [0.34, -1.97, -1.97], "O202": [0.09, -2.07, 1.93], "Si259": [-2.72, -0.94, 0.05], "O138": [-0.66, 2.13, 1.84], "N122": [1.96, 0.56, -2.1], "O236": [-1.76, -2.42, 0.11], "N106": [-0.53, 2.14, -2.04], "Si239": [-2.12, 1.45, 1.57], "Si216": [0.26, 3.08, 0.92]}, "PBEsol's initial-state changes of the near atoms' lines, with no hole, eV": {"Si185 2p": -0.3, "Ti116 2p": 0.04, "O171 1s": 0.06, "O142 1s": -0.26, "O176 1s": 0.03, "O249 1s": -0.14, "N112 1s": 0.2, "N111 1s": 0.09, "O202 1s": -0.22, "Si259 2p": -0.73, "O138 1s": -0.07, "N122 1s": -0.06, "O236 1s": -0.37, "N106 1s": 0.01, "Si239 2p": -0.16, "Si216 2p": -0.05}}], "agreement_of_the_functionals_on_the_changes": {"margin": 0.1, "all methods": {"on_each_atom's_sign": {"agree": 3, "disagree": 0, "too_close_to_tell": 1}, "on_each_pair's_order": {"agree": 6, "disagree": 0}}, "LAK against r²SCAN": {"on_each_atom's_sign": {"agree": 3, "disagree": 0, "too_close_to_tell": 1}, "on_each_pair's_order": {"agree": 6, "disagree": 0}, "mean_difference": -0.02, "mean_absolute_difference_as_percent_of_the_mean_size": 2.6, "mean_absolute_difference_in_changes_between_atoms_as_percent_of_their_mean_size": 3.1}, "PBEsol against r²SCAN": {"on_each_atom's_sign": {"agree": 3, "disagree": 0, "too_close_to_tell": 1}, "on_each_pair's_order": {"agree": 6, "disagree": 0}, "mean_difference": 0.0725, "mean_absolute_difference_as_percent_of_the_mean_size": 10.1, "mean_absolute_difference_in_changes_between_atoms_as_percent_of_their_mean_size": 13.5}}, "median minutes for one hole on 32 CPUs, with each functional starting from the last one's orbitals": {"PBEsol": 11.1, "r²SCAN": 5.7, "LAK": 5.5}, "run_times": ["single points of the ground state in VASP, in PBEsol, then r²SCAN, then LAK, 2 runs (266 atoms): 2,598 to 3,113 s each on 32 vCPUs (AMD EPYC).", "single points with a core hole in VASP, in PBEsol, then r²SCAN, then LAK, 15 runs (266 atoms): 1,004 to 2,036 s each on 32 vCPUs (AMD EPYC, Intel Xeon)."]}